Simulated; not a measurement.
{"formula": "Sc3Ru2Pd", "space_group": "P4/mmm", "property": "Bader charges", "method": {"name": "r²SCAN, with Bader's analysis of the density", "program": "our DFT code", "known_error": "In our tests on over 100 crystals, our DFT code's and VASP's mean charges of an element differed by 0.01 e in the median, and by about 0.3 e at most, in perchlorates, where our DFT code's match a calculation with all the electrons."}, "notes": ["A Bader charge is not an oxidation state: in a salt it's usually smaller, and in an alloy it also counts how the atoms share the space.", "Our own script averages the atoms' charges, and gives any maximum of the density on a bond between two like atoms of a non-metal or metalloid to those atoms.", "Electrons between the atoms, as in an electride, count as an atom's unless the density has a maximum there."], "structure": {"cell": {"a": 3.232, "c": 9.615}, "sites": [["Sc", "1a", 0, 0, 0], ["Sc", "2g", 0, 0, 0.3225], ["Ru", "2h", 0.5, 0.5, 0.1686], ["Pd", "1d", 0.5, 0.5, 0.5]], "relaxed_in": "r²SCAN", "starting_structure": "a calculated one from the Open Quantum Materials Database"}, "values": {"mean_charges_e": {"Sc": 1.51, "Ru": -1.6, "Pd": -1.35}, "mean_basin_volumes_Å3": {"Sc": 10.3, "Ru": 23.2, "Pd": 23.3}}, "ground_state": {"method": "r²SCAN", "program": "our DFT code", "energy_above_hull_meV_per_atom": 0, "magnetic_order": "none"}, "run_times": {"this_property": ["Our DFT code, r²SCAN single point with Bader charges (6 atoms, 864 k-points): 15 s on 4 vCPUs (AMD EPYC)."]}}